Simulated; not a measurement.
{"formula": "Ba6As3P", "space_group": "P2_1/c", "property": "refractive index and optical absorption", "method": {"name": "r²SCAN+rVV10 by independent particles, moved to HSE06's gap, without excitons, local fields, phonons or spin–orbit coupling", "program": "dft", "known_error": "In our tests on 54 crystals with direct gaps over 1.2 eV, it missed the refractive index measured below the gap by 3% on average, while Abbe numbers were about a quarter too high, and absorption near the edge was often only half the measured."}, "notes": ["The onsets share the error of HSE06's gap. In our tests on 150 semiconductors to which it gave 1 to 4 eV, HSE06 missed the measured gap by 0.3 eV on average, and was up to about 1 eV too narrow in ionic ones."], "caution": "Some of these results are doubtful; see the notes after them.", "values": {"refractive_index_at_long_wavelengths": 2.75, "electronic_permittivity": 7.55, "refractive_index_at_589_nm": 3.58, "refractive_index_at_589_nm_by_polarisation": {"at 9° from a": 3.43, "nearly perpendicular to the ab plane": 3.57, "along b": 3.74}, "birefringence_at_long_wavelengths": 0.077, "birefringence_at_589_nm": 0.304, "abbe_number": null, "onset_of_direct_absorption_at_1_per_μm_eV": 1.62, "onset_above_band_gap_eV": 0.33, "onset_of_direct_absorption_at_10_per_μm_eV": 2.17, "direct_absorption_at_589_nm_per_μm": 8.4, "efficiency_of_an_ideal_solar_cell_0.5_μm_thick_by_direct_absorption_percent": 23.5}, "structure": {"cell": {"a": 8.101, "b": 8.629, "c": 13.994, "beta": 125.21}, "sites": [["Ba", "4e", 0.1012, 0.0836, 0.2528], ["Ba", "4e", 0.2619, 0.6833, 0.0746], ["Ba", "4e", 0.3931, 0.1871, 0.074], ["As", "2a", 0, 0, 0], ["As", "4e", 0.2775, 0.077, 0.7508], ["P", "2d", 0.5, 0, 0.5]], "relaxed_in": "r²SCAN+rVV10", "starting_structure": "a calculated one from the Alexandria database"}, "ground_state": {"method": "r²SCAN+rVV10", "program": "dft", "energy_above_hull_meV_per_atom": 61, "magnetic_order": "none"}, "notes_on_the_results": {"notes": ["Every transition is moved up by 0.33 eV, which makes the least direct gap 1.29 eV, as in HSE06. That is also its band gap.", "The transition across r²SCAN+rVV10's least direct gap, at Γ, is forbidden or nearly so: its Kane energy 2|p|²/m is under 0.01 eV. The first transition at that point whose mean Kane energy is 1 eV or more lies 1.28 eV higher.", "Direct absorption that is under 1 per μm, but can still matter in a thick piece, begins at the least direct gap of 1.29 eV.", "Some polarisation reaches 1 per μm at 1.55 eV, and at 1.65 eV all of them do, a spread of 0.10 eV. The first polarisation lies nearly perpendicular to the bc plane and the last along b, 90° apart.", "Up to 8 eV, the mean ε₂, smoothed by 0.1 eV, has a peak of 11 at 3.6 eV.", "Light of 589 nm lies above the direct gap, so the index there is the real part of a complex one, which we haven't tested and which can change fast with the wavelength. The mean index rises by 0.0201 from 656 to 486 nm, for an Abbe number of 128.9, which doesn't count, since the crystal absorbs at or near those wavelengths.", "Sunlight (AM1.5G) offers 36.0 mA/cm² above the band gap of 1.29 eV, of which a film 500 nm thick on a mirror, with no reflection at its front, absorbs 25.9. With only the radiative loss of a perfect absorber with that gap, a film's efficiency would be 23.5%.", "The remaining notes are on the crystal's structure and ground state.", "At its size, the gap in r²SCAN+rVV10 is typically 20 to 40% too narrow, by our tests, and can be under half the real one."]}, "run_times": {"this_property": ["HSE06 single point with band energies (20 atoms, 12 k-points, bands at 7 k-points): 30 s on 32 vCPUs (AMD EPYC).", "r²SCAN+rVV10 single point with independent-particle optics (20 atoms, 48 k-points, 24-point k-mesh for the optics, 303 bands, k·p interpolation between the k-points): 90 s on 16 vCPUs (AMD EPYC).", "r²SCAN+rVV10 single point with independent-particle optics (20 atoms, 48 k-points, 1 k-point for the optics, 96 empty bands): 42 s on 16 vCPUs (AMD EPYC).", "Together these used 51 vCPU-minutes."]}}